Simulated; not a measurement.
{"formula": "Hf4Ru3Rh", "space_group": "I4/mmm", "property": "optical response and colour of a metal", "method": {"name": "r²SCAN", "program": "dft", "known_error": "In our tests on 21 metals, its reflectance near 633 nm missed the measured one by 4 percentage points in the median, but by 19 to 28 in copper, TiN and AuAl₂, and in an earlier test by 38 in VN."}, "notes": ["The spectrum is that of independent particles, without local fields or spin–orbit coupling. The free electrons' damping isn't calculated, but taken as 0.1 eV. The transitions between bands are smeared by 0.1 eV, and their lifetimes, which would smooth peaks and dips, are left out.", "A reflectance is a flat surface's at normal incidence, and the colour is that of its mirror reflection in daylight. They and ε are means over polarisations. The film is free-standing and has that mean ε, and the sunlight is AM1.5G. The sphere is far smaller than the wavelength, and a value for a range is a mean over photon energy. The dip is the lowest clear local minimum from 390 to 750 nm, and its place is only rough.", "The lowest plasmon is taken as the first energy at which ε₁ rises through zero with an ε₂ under 2, or under 5 if that zero is sharp. The strongest peak of energy loss can lie far higher. Over 8 eV ε₁ often grazes zero, so the plasmon can be many eV wide, and another zero could have counted. Its energy hasn't been tested against measurement."], "values": {"unscreened_plasma_energy_of_free_electrons_eV": 4.24, "least_unscreened_plasma_energy_over_polarisations_eV": 3.78, "polarisation_of_plasmon_and_onset": "across c", "lowest_plasmon_eV": 12.59, "interband_onset_eV": null, "reflectance_percent": {"450 nm": 42, "550 nm": 44, "633 nm": 49, "650 nm": 50}, "permittivity_at_633_nm": {"ε1": 3.2, "ε2": 18}, "dip_in_reflectance": {"wavelength_nm": 440, "reflectance_percent": 42}, "interband_ε2": {"0.5 eV": 74, "0.75 eV": 31, "1 eV": 26, "1.25 eV": 20, "1.5 eV": 19, "2 eV": 17, "3 eV": 14, "5 eV": 13}, "colour_CIELAB": {"L*": 73, "a*": 2, "b*": 4, "C*": 4}, "sunlight_absorbed_by_an_opaque_piece_percent": 46, "daylight_through_a_10_nm_film_percent": 29, "width_of_hyperbolic_range_eV": 0.0, "absorption_of_a_small_sphere_in_water_um2_per_um3": {"400 to 700 nm": 12, "700 to 1350 nm": 6.5}, "mean_interband_ε2_from_800_to_2500_nm": 29}, "structure": {"cell": {"a": 4.581, "c": 12.91}, "sites": [["Hf", "8g", 0, 0.5, 0.1254], ["Ru", "2a", 0, 0, 0], ["Ru", "4e", 0, 0, 0.2502], ["Rh", "2b", 0, 0, 0.5]], "relaxed_in": "r²SCAN", "starting_structure": "a guess, made by putting other elements into another crystal's structure, and relaxing or resizing it with learned potentials"}, "ground_state": {"method": "r²SCAN", "program": "dft", "energy_above_hull_meV_per_atom": 27, "magnetic_order": "none"}, "notes_on_the_results": {"notes": ["The free electrons' plasma energy is 4.24 eV (4.5 across c and 3.8 along c). The plasmon is given for light polarised across c, where the crystal conducts best. That polarisation's ε₁ first rises through zero at 1.44 eV, but with an ε₂ of 18 that is too damped to count as a plasmon. The lowest zero that is sharp, or has little loss, is the plasmon at 12.59 eV.", "Up to 8 eV, the mean ε₂ of the transitions between bands has local peaks of 20 at 4.1 eV and 13 at 6.6 eV. For light polarised across c, the ε₂ of the transitions between bands is already over 1 at 0.3 eV, the lowest energy that is looked at, so no onset is given. A clear window, in which it stays under 1 just above the plasmon, is looked for only where the plasmon lies under 5 eV.", "The absorption of a small sphere of it in water has no strong, clear peak between 0.5 and 5 eV, but rises to 38 μm² per μm³ by 5 eV. The sphere's plasmon needs ε₁ near −3.5 and a small ε₂.", "From 1.25 eV to 1.43 eV, ε₁ is negative for one polarisation and positive for another, and that is the widest of several such stretches. But to count as hyperbolic it has to be larger in size than ε₂ in both, and no such range is 0.05 eV wide. Within that stretch it comes nearest at 1.36 eV, where ε is −1.8 + 19i across c and 2.1 + 22i along c."]}, "run_times": {"this_property": ["r²SCAN single point with independent-particle optics (8 atoms, 512 k-points, 168 bands, k·p interpolation between the k-points): 2.2 min on 4 vCPUs (AMD EPYC)."]}}